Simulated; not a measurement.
{"formula": "YAu3Ga2", "space_group": "C2/m", "property": "Mössbauer parameters", "of": {"nucleus": "197Au"}, "method": {"name": "r²SCAN", "program": "dft", "known_error": "Those of linear gold(I) were 11 to 38% too small, and those of square-planar gold(III) up to 1.9 mm/s off, most of all where the measured one is near zero."}, "notes": ["Spin–orbit coupling is left out, which can move the gradients at and beside Au. In our tests it moved some heavy elements' by next to nothing, and Bi's in Bi₂Se₃ by over half.", "The line was fitted to shifts from −1.47 to +2.45 mm/s, so one outside that range may be further off."], "structure": {"cell": {"a": 15.932, "b": 4.449, "c": 6.667, "beta": 106.1}, "sites": [["Y", "4i", 0.121, 0, 0.1766], ["Au", "4i", 0.0655, 0, 0.6991], ["Au", "4i", 0.3108, 0, 0.0533], ["Au", "4i", 0.3596, 0, 0.4982], ["Ga", "4i", 0.2276, 0, 0.6671], ["Ga", "4i", 0.4895, 0, 0.1946]], "relaxed_in": "r²SCAN", "starting_structure": "a calculated one from the Alexandria database"}, "values": {"sites": {"Au1": {"isomer_shift_mm_per_s": null, "quadrupole_splitting_mm_per_s": 1.83, "Vzz_1e21_V_per_m2": 17.1, "asymmetry": 0.2, "Vzz_axis": "at 89° to its shortest bond (to Ga)"}, "Au2": {"isomer_shift_mm_per_s": null, "quadrupole_splitting_mm_per_s": -1.69, "Vzz_1e21_V_per_m2": -15.9, "asymmetry": 0.07, "Vzz_axis": "towards a neighbouring Ga"}, "Au3": {"isomer_shift_mm_per_s": null, "quadrupole_splitting_mm_per_s": 1.28, "Vzz_1e21_V_per_m2": 11.0, "asymmetry": 0.77, "Vzz_axis": "towards a neighbouring Ga"}}}, "ground_state": {"method": "r²SCAN", "program": "dft", "energy_above_hull_meV_per_atom": 7, "magnetic_order": "none"}, "notes_on_the_results": {"notes": ["The parameters are for atoms at rest. Velocities are for the γ ray of 77.3 keV. The splitting has the sign of eQVzz, for the ground level's tabulated quadrupole moment Q of +547 mb (Stone, IAEA, INDC(NDS)-0833, 2021). A site's number counts its element's sites in the structure's order.", "At Au1 the isomer shift comes out as +3.12 mm/s.", "At Au2 the isomer shift comes out as +3.09 mm/s.", "At Au3 the isomer shift comes out as +3.37 mm/s.", "By Löwdin's projections in the DFT code, Au1's d orbitals hold 9.63 electrons, and dxy + dx²−y² − (dxz + dyz)/2 − dz² is −0.07, with z along the axis of Vzz; Au2's d orbitals hold 9.64 electrons, and dxy + dx²−y² − (dxz + dyz)/2 − dz² is +0.04, with z along the axis of Vzz; Au3's d orbitals hold 9.58 electrons, and dxy + dx²−y² − (dxz + dyz)/2 − dz² is −0.01, with z along the axis of Vzz. These counts move charge from anions to cations, so they compare only between sites with like neighbours, and to about 0.03 electron. A positive imbalance makes Vzz more positive, but uneven p orbitals, which aren't counted, often outweigh it.", "The isomer shift is against a source in Pt, from the density at the nucleus by a straight line that is fitted to the measured shifts of 12 sites. It misses those by nearly a fifth of their range, so the shift isn't given as a value."]}, "run_times": {"this_property": ["r²SCAN single point with electric field gradients (12 atoms, 960 k-points): 52 s on 16 vCPUs (Intel Xeon).", "r²SCAN single point with electric field gradients on a coarser k-mesh as a check (12 atoms, 432 k-points): 1.9 min on 4 vCPUs (Intel Xeon).", "r²SCAN single point (12 atoms, 432 k-points): 29 s on 16 vCPUs (AMD EPYC).", "Together these used 29 vCPU-minutes."]}}